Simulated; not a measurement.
{"formula": "La4Bi2SbSe", "space_group": "P2/m", "property": "Mössbauer parameters", "of": {"nucleus": "121Sb"}, "method": {"name": "r²SCAN+rVV10", "program": "dft", "known_error": "In our tests its isomer shifts missed 16 measured ones by 0.5 mm/s on average, and its quadrupole couplings missed 83 measured ones of various elements, three of them Sb's, by 10% in the median."}, "notes": ["The parameters are for atoms at rest. Velocities are for the γ ray of 37.13 keV. The coupling is eQVzz, for the ground level's tabulated quadrupole moment Q of −543 mb (Stone, IAEA, INDC(NDS)-0833, 2021).", "The isomer shift is against InSb, from the density at the nucleus by a straight line that is fitted to the measured shifts of 16 sites. In our tests that line put InSb itself at +0.47 mm/s, and not at zero. How well it ranks similar crystals hasn't been tested.", "Spin–orbit coupling is left out, which can move the gradients at and beside Bi and Sb. In our tests it moved some heavy elements' by next to nothing, and Bi's in Bi₂Se₃ by over half."], "structure": {"cell": {"a": 7.921, "b": 4.582, "c": 7.922, "beta": 109.5}, "sites": [["La", "2m", 0.251, 0, 0.7428], ["La", "2n", 0.2555, 0.5, 0.2587], ["Bi", "1a", 0, 0, 0], ["Bi", "1e", 0.5, 0.5, 0], ["Sb", "1f", 0, 0.5, 0.5], ["Se", "1g", 0.5, 0, 0.5]], "relaxed_in": "r²SCAN+rVV10", "starting_structure": "a calculated one from the Alexandria database"}, "values": {"sites": {"Sb": {"isomer_shift_mm_per_s": 1.11, "quadrupole_coupling_mm_per_s": -0.76, "Vzz_1e21_V_per_m2": 1.73, "asymmetry": 0.73, "Vzz_axis": "along a"}}}, "ground_state": {"method": "r²SCAN+rVV10", "program": "dft", "energy_above_hull_meV_per_atom": 10, "magnetic_order": "none"}, "notes_on_the_results": {"notes": ["By Löwdin's projections, Sb's valence shell holds 1.53 s and 3.90 p electrons, of which the p orbital along the axis of Vzz holds 1.30 electrons, and the two across it 1.30 each on average. These counts move charge from anions to cations, so they compare only between sites with like neighbours, and to about 0.03 electron. In our tests an imbalance of under 0.2 electron followed the gradient poorly. In a few test crystals an s electron was worth about −19 mm/s of shift, and a p electron +1."]}, "run_times": {"this_property": ["r²SCAN+rVV10 single point with electric field gradients, 2 runs (8 atoms): 26 s (686 k-points) and 42 s (1,458 k-points) on 16 vCPUs (AMD EPYC).", "r²SCAN+rVV10 single point (8 atoms, 336 k-points): 22 s on 16 vCPUs (AMD EPYC).", "Together these used 24 vCPU-minutes."]}}